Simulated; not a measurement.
{"material": "amorphous Zr₂Al₂O₇", "defect": "electrons trapped by the film itself, singly and as a closed-shell pair", "method": "These results are calculated by density functional theory, in the hybrid HSE06 unless a key names another functional. The film is modelled by 6 periodic cells, with no surface, which were chosen from 8 for a low energy and a wide gap. First the learned potential PET-MAD-S 1.6 quenched them from the melt at about 60 K/ps, with springs to keep hot anions from pairing. r²SCAN then aged each by keeping whichever of over 100 local disturbances lowered it, and r²SCAN+rVV10 relaxed it to zero stress. Plain r²SCAN then relaxed its atoms once more. Each site is one cell, with the deepest trap that was found in it at each charge. A pair can lie elsewhere than a single carrier, or switch several bonds, so U needn't be one trap's. Our plane-wave PAW DFT code relaxed each charge at fixed volume and spin, first in r²SCAN (500 eV) from distorted starts and from the neighbouring charges' structures, and then in HSE06 (450 eV) from the best of those, at Γ. Spin–orbit coupling and zero-point motion are left out. Charged cells have Kumagai and Oba's correction, and vertical levels that of Gake et al., both in our own code, with the film's dielectric constants from perturbation theory in r²SCAN, at Γ in one to three of its cells.", "known_error": "In our tests, mostly on vacancies, H and main-group guests in oxides and nitrides, a site's thermodynamic level in HSE06 moved by 0.05 eV in VASP at the same structures (root mean square), by 0.2 in a cell four times as large, and by 0.2 with 60% more starts, which moved a mean of six sites by 0.1. Most hardly moved, and a few by 1 eV or more. Those starts moved HSE06's vertical levels by 0.4 eV, and formation energies in both HSE06 and r²SCAN by 0.2, apart from two sites in Si₃N₄. Where we compared them, HSE06's gaps of such cells lay from about 1.5 eV under measured ones (SiO₂ and AlN) to about 1 over (Nb₂O₅), so whether a level near an edge is in a real film's gap isn't settled.", "check_against_measurements": "In HSE06, eleven vertical levels in amorphous oxides were 0.9 eV from measured absorption, photoemission and detrapping energies (root mean square), which misses our bar of 0.6, though an absorption also has the attraction that these leave out. The error in a change was 1.2 eV, against 2.1 for predicting none. HSE06's thermodynamic levels in two silicate glasses failed against redox potentials in melts: under 80% of pairs were in order, and changes were worse than predicting none. A melt compensates each charge and these cells don't, and the errors follow the defect's charge, by about 1 eV for each unit.", "definitions": "A level is the Fermi level at which two relaxed charges are equal in energy, whatever barrier lies between them. A vertical level keeps the atoms of its first charge, and has no attraction between electron and hole. Each method's edges are its own highest filled and lowest empty levels of the same cell with nothing added. They can be tail states, and they and the film's own traps can lie on the miscoordinated atoms that a fast quench leaves. U is the level at which a charge gains an electron less that at which it loses one. A carrier counts as spread if under about half of it lies in a sphere of 15 atoms' volume. So small a cell can't hold a shallow, hydrogen-like state. A state with no unpaired electron is spin-restricted. Each method has its own state of each charge, which is the lowest that it found, except that one with a spread carrier has to be 0.7 eV lower to count. Charges that weren't tried can be lower, as the film itself can trap further carriers. A bond is any contact within 0.45 Å of the covalent radii's sum that no third atom bridges at over 80°. An atom's spin or share is that in its Voronoi cell.", "charges_tried": ["0", "−1", "−2"], "site": "1 of 6", "the_host_cells_atoms_by_number_of_bonds_in_r2scan": {"Al": {"4": 6, "5": 12, "6": 2}, "O": {"3": 49, "4": 20, "5": 1}, "Zr": {"5": 1, "6": 5, "7": 11, "8": 3}}, "structure_before_relaxing_made_from_the_r2scan_host": {"lattice_angstrom": [[10.687, 0.014, -0.02], [0.013, 10.925, -0.003], [-0.019, -0.003, 10.468]], "positions_angstrom": {"Al1": [6.76, 8.61, 7.38], "Al2": [6.93, 5.65, 7.02], "Al3": [1.57, 10.05, 5.78], "Al4": [-0.47, 3.11, 3.59], "Al5": [4.49, 10.68, 9.73], "Al6": [6.2, 10.56, 2.06], "Al7": [4.22, 9.47, 6.69], "Al8": [9.28, 9.75, 7.52], "Al9": [1.66, 5.19, 5.63], "Al10": [7.29, 9.53, 4.71], "Al11": [7.59, 9.87, 10.31], "Al12": [4.49, 6.7, 8.56], "Al13": [7.41, 6.09, 4.16], "Al14": [9.52, 4.32, 1.08], "Al15": [3.92, 2.64, 0.07], "Al16": [1.07, 5.98, 2.55], "Al17": [9.47, 0.79, 5.26], "Al18": [6.32, 3.26, 4.87], "Al19": [4.49, 6.58, 5.16], "Al20": [0.92, 8.93, 2.6], "O21": [3.4, 10.61, 5.44], "O22": [5.0, 8.1, 7.64], "O23": [8.96, 2.8, 2.08], "O24": [4.42, 8.3, 1.84], "O25": [9.03, 2.48, 4.87], "O26": [7.28, 6.44, 2.33], "O27": [1.85, 5.67, 0.85], "O28": [8.64, 0.37, 6.73], "O29": [8.76, 5.89, 5.44], "O30": [1.59, 9.46, 4.12], "O31": [7.3, 7.07, 8.02], "O32": [1.84, 4.18, 7.26], "O33": [-0.1, 4.56, 2.58], "O34": [3.35, 9.39, 9.82], "O35": [4.6, 3.74, 5.22], "O36": [5.9, 10.43, 0.28], "O37": [7.5, 9.87, 8.48], "O38": [0.56, 0.66, 5.73], "O39": [7.86, 1.96, 8.69], "O40": [0.34, 3.85, 5.24], "O41": [8.67, 10.65, 4.12], "O42": [4.57, 6.05, 3.49], "O43": [3.37, 0.95, -0.08], "O44": [6.15, 1.55, 5.48], "O45": [7.76, 4.23, 10.83], "O46": [3.23, 2.04, 6.56], "O47": [9.56, 6.17, 0.76], "O48": [4.72, 6.81, 10.28], "O49": [3.39, 5.73, 6.22], "O50": [5.83, 9.82, 3.61], "O51": [10.38, 10.58, 8.75], "O52": [10.85, 1.46, 3.15], "O53": [6.22, 6.38, 5.51], "O54": [2.86, 2.98, 1.46], "O55": [1.32, 1.43, 8.67], "O56": [3.83, 11.28, 2.9], "O57": [-0.14, 3.57, 10.28], "O58": [8.04, 7.96, 3.96], "O59": [2.02, 7.59, 2.29], "O60": [8.65, 0.41, 0.11], "O61": [5.28, 2.63, 3.27], "O62": [5.44, 5.22, 8.05], "O63": [10.5, 7.3, 3.24], "O64": [6.11, 9.84, 6.15], "O65": [4.06, 8.25, 5.14], "O66": [10.73, 9.19, 6.3], "O67": [0.7, 6.62, 6.08], "O68": [2.1, 5.26, 3.86], "O69": [5.67, 2.58, 10.62], "O70": [5.45, 2.52, 7.94], "O71": [8.13, 8.13, -0.07], "O72": [1.08, 8.46, 9.91], "O73": [8.28, 4.87, 8.16], "O74": [7.13, 3.94, 6.31], "O75": [0.46, 0.96, 0.63], "O76": [10.11, 9.51, 1.95], "O77": [4.85, 10.79, 8.02], "O78": [7.09, 1.13, 2.26], "O79": [2.7, 6.63, 8.82], "O80": [5.02, 4.55, 1.55], "O81": [10.09, 2.78, 7.62], "O82": [0.17, 5.92, 8.7], "O83": [8.25, 8.75, 6.21], "O84": [7.69, 9.65, 1.75], "O85": [3.33, 3.76, 9.31], "O86": [1.99, 10.05, 1.59], "O87": [2.6, 2.41, 3.89], "O88": [2.4, 9.23, 7.21], "O89": [7.17, 4.32, 3.7], "O90": [9.74, 8.08, 8.17], "Zr91": [3.94, 3.85, 7.23], "Zr92": [2.01, 1.23, 2.18], "Zr93": [6.78, 3.53, 9.09], "Zr94": [1.47, 4.69, 9.6], "Zr95": [6.59, 0.8, 7.35], "Zr96": [9.14, 0.49, 2.08], "Zr97": [9.2, 3.98, 6.33], "Zr98": [3.71, 4.08, 3.12], "Zr99": [3.67, 9.29, 3.45], "Zr100": [9.92, 1.6, 9.38], "Zr101": [9.8, 7.68, 5.22], "Zr102": [2.82, 7.72, 0.36], "Zr103": [8.96, 6.59, 9.25], "Zr104": [1.26, 2.2, 6.86], "Zr105": [5.43, 6.49, 1.69], "Zr106": [4.16, 1.43, 4.74], "Zr107": [1.51, 10.52, 9.91], "Zr108": [8.81, 7.86, 1.89], "Zr109": [6.8, 3.1, 1.9], "Zr110": [1.06, 7.73, 7.9]}}, "gap_in_hse06_ev": 5.54, "gap_in_r2scan_ev": 4.32, "levels": [{"charges": "0/−1", "above_valence_edge_in_hse06_ev": 4.99, "below_conduction_edge_in_hse06_ev": 0.55, "above_valence_edge_in_r2scan_ev": 4.07}, {"charges": "−1/−2", "above_valence_edge_in_hse06_ev": 4.58, "below_conduction_edge_in_hse06_ev": 0.96, "above_valence_edge_in_r2scan_ev": 3.76}, {"charges": "0/−2", "above_valence_edge_in_hse06_ev": 4.79, "below_conduction_edge_in_hse06_ev": 0.76, "above_valence_edge_in_r2scan_ev": 3.91}], "vertical_levels": [{"from_charge": "−1", "to_charge": "0", "above_valence_edge_in_hse06_ev": 3.89, "below_conduction_edge_in_hse06_ev": 1.65}, {"from_charge": "−2", "to_charge": "−1", "above_valence_edge_in_hse06_ev": 3.46, "below_conduction_edge_in_hse06_ev": 2.08}], "u_by_charge_in_hse06_ev": {"−1": -0.4}, "states_in_hse06": [{"charge": "0", "unpaired_electrons": 0, "lowest_of_the_charges_tried_at_fermi_levels": "below 4.79 eV", "unpaired_electrons_tried_in_either_method": [0], "starts": {"HSE06": 1, "r²SCAN": 5}, "largest_force_ev_per_angstrom": 0.008, "relaxed_positions_of_atoms_that_moved_over_0.15_angstrom": {"Al20": [0.98, 9.08, 2.54], "O24": [4.2, 8.19, 1.93], "O59": [1.66, 7.57, 2.06], "O63": [10.32, 7.09, 3.34]}}, {"charge": "−1", "unpaired_electrons": 1, "carriers": "bound", "correction_included_in_hse06_ev": 0.11, "atoms_with_most_spin": [{"atom": "Zr105", "spin": 0.28, "bonds": "O at 1.99, O at 2.00, O at 2.02, O at 2.08, O at 2.09 Å"}, {"atom": "Zr102", "spin": 0.23, "bonds": "O at 2.07, O at 2.07, O at 2.17, O at 2.20, O at 2.23, O at 2.27, O at 2.34 Å"}, {"atom": "Zr98", "spin": 0.1, "bonds": "O at 2.09, O at 2.12, O at 2.14, O at 2.17, O at 2.18, O at 2.19, O at 2.36 Å"}], "other_minima": [{"uncorrected_energy_over_this_in_hse06_ev": 0.21, "unpaired_electrons": 1}, {"uncorrected_energy_over_this_in_hse06_ev": 0.33, "unpaired_electrons": 1}], "unpaired_electrons_tried_in_either_method": [1], "starts": {"HSE06": 6, "r²SCAN": 13}, "largest_force_ev_per_angstrom": 0.018, "relaxed_positions_of_atoms_that_moved_over_0.15_angstrom": {"O27": [1.71, 5.64, 0.79], "O59": [1.88, 7.59, 2.21]}}, {"charge": "−2", "unpaired_electrons": 0, "carriers": "bound", "lowest_of_the_charges_tried_at_fermi_levels": "above 4.79 eV", "correction_included_in_hse06_ev": 0.4, "trapped_pairs": [{"what": "a pair of electrons", "mainly_on": [{"atom": "Zr104", "share": 0.25, "bonds": "O at 2.02, O at 2.05, O at 2.07, O at 2.10, O at 2.19 Å"}, {"atom": "Zr100", "share": 0.21, "bonds": "O at 2.07, O at 2.12, O at 2.15, O at 2.17, O at 2.20, O at 2.23 Å"}]}], "unpaired_electrons_tried_in_either_method": [0], "starts": {"HSE06": 1, "r²SCAN": 19}, "largest_force_ev_per_angstrom": 0.033, "relaxed_positions_of_atoms_that_moved_over_0.15_angstrom": {"Al3": [1.6, 10.04, 5.98], "Al6": [6.04, 10.66, 2.16], "Al7": [4.27, 9.34, 6.61], "Al20": [0.93, 9.01, 2.77], "O24": [4.09, 8.12, 1.96], "O27": [1.92, 5.53, 0.84], "O29": [8.66, 5.91, 5.58], "O30": [1.61, 9.16, 4.36], "O38": [0.46, 0.65, 5.6], "O43": [3.4, 0.99, -0.29], "O50": [5.87, 9.63, 3.6], "O51": [10.3, 10.75, 8.7], "O52": [10.83, 1.52, 2.98], "O55": [1.95, 0.15, 7.57], "O56": [4.27, 11.29, 2.78], "O59": [1.52, 7.6, 1.95], "O63": [10.35, 7.14, 3.38], "O65": [4.19, 8.2, 5.09], "O67": [0.6, 6.5, 6.12], "O72": [1.13, 8.58, 9.73], "O75": [0.71, 0.96, 0.45], "O76": [10.09, 9.56, 2.17], "O81": [10.05, 2.65, 7.56], "O86": [2.13, 10.16, 2.11], "O88": [2.54, 8.78, 7.02], "Zr96": [9.01, 0.49, 2.19], "Zr104": [1.26, 1.96, 7.0], "Zr107": [1.59, 10.67, 9.48]}}]}